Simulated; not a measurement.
{"formula": "Na2SrOsCl8", "space_group": "P2/m", "property": "band gap", "method": {"name": "HSE06, without phonons or spin–orbit coupling", "program": "dft", "known_error": "In our one test on a magnet of a 4d or 5d metal HSE06's gap was about 2 eV wider than the measured one, and in 44 magnetic insulators of 3d metals it missed by 0.7 eV on average."}, "notes": ["Whether the gap is direct is judged in the zone of the magnetic cell, which is twice as large as the crystal's primitive cell and folds its bands.", "Spin–orbit coupling, which is left out, may change this gap.", "The remaining notes are on the crystal's structure and ground state.", "The magnetic orders were compared without spin–orbit coupling, which is strong on Os, and can change which is lowest.", "r²SCAN+rVV10 can choose the wrong magnetic order, or give one to a crystal that really has none."], "caution": "The crystal's structure or ground state is in some doubt; see the notes after the results.", "values": {"band_gap_eV": 1.89, "gap_type": "direct", "least_direct_gap_eV": 1.89, "band_gap_with_spin_orbit_eV": null}, "structure": {"cell": {"a": 6.162, "b": 8.193, "c": 6.221, "beta": 90.14}, "sites": [["Na", "2i", 0, 0.2496, 0], ["Sr", "1g", 0.5, 0, 0.5], ["Os", "1h", 0.5, 0.5, 0.5], ["Cl", "2m", 0.2325, 0, 0.855], ["Cl", "2n", 0.2893, 0.5, 0.8066], ["Cl", "4o", 0.2732, 0.2973, 0.3511]], "relaxed_in": "r²SCAN+rVV10", "starting_structure": "a calculated one from the Alexandria database"}, "ground_state": {"method": "r²SCAN+rVV10", "program": "dft", "energy_above_hull_meV_per_atom": 84, "band_gap_eV": 0.72, "band_gap_with_spin_orbit_eV": 0.55, "magnetic_order": "antiferromagnetic"}, "notes_on_the_results": {"notes": ["HSE06 with spin–orbit coupling isn't set up here for magnets. The change that the coupling makes in r²SCAN+rVV10 would leave a gap of 1.72 eV, but what it does to this partly filled shell there needn't hold in HSE06.", "The remaining notes are on the crystal's structure and ground state.", "By the formula's charges, its Os has four 5d electrons, and in an octahedron spin–orbit coupling usually leaves such an ion with no moment (J = 0). So the real crystal may well have no moments on Os, and no order of them. In our tests K₂OsBr₆ and Ba₂YIrO₆ kept their moments even with the coupling, though both are really non-magnetic (Warzanowski et al., doi:10.1103/PhysRevB.108.125120, 2023; and Hammerath et al., arXiv:1707.06027, 2017)."]}, "run_times": {"this_property": ["HSE06 single point with band energies (24 atoms, 16 k-points, bands at 4 k-points, spin-polarised): 53 s on 32 vCPUs (Intel Xeon)."]}}